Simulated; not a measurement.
{"series": "On chlorinated monoclinic HfO₂(-111), with 9.2 Cl per nm², one Hf atom takes one CH₃COO after another", "what_changes": "their number", "about": "These values are gathered from the members' own records, and the series may have further members that aren't given here. A pair of members is compared in the methods that have both. The methods disagree on it if two put it in opposite orders, each by more than any stated margin, and it's otherwise too close to tell if one is within that margin. Signs are counted likewise. A percentage is null where the mean size is within the margin. Agreement between methods doesn't show that they're right.", "quantities": [{"quantity": "the energy to take up the last ligand from its acid, in eV", "methods_and_checks": ["A model of a step in thermal atomic layer etching. Materials and reagents are varied systematically, so this pair needn't be a known or workable etch. Each value is the energy of its equation's right side less the left, so a large positive one is a very unfavourable step. What isn't in square brackets is a gas. Each gas is the one written molecule, though some would condense or form dimers, as those of Al and Ga do strongly. Plane-wave PAW DFT, with no zero-point terms. Learned potentials proposed the structures, r²SCAN+rVV10 converged them, and any other method is a single point on those. RPBE has no dispersion term, so can put a state that dispersion binds, as it does a large adsorbed molecule, far too high. This sort missed our check against the temperatures at which chlorosilanes and TiCl₄ begin to etch fluoride powders, which tests only an order. Over 17 cases, the energy of an atom's whole removal from one flat face in r²SCAN+rVV10 put 28 of 38 like pairs (74%) in the measured order, where the mark was 75% and chance gives 50%. Those cases rest on seven slabs, and no other ligand or sort of surface was tested. With two or more ligands on the atom, one search alone can miss a far lower form. "], "members": [{"member": "1", "note": "[surface] + CH₃COOH → [Hf with 1 CH₃COO] + HCl. It starts from a rebuilt surface, 0.76 eV below the prepared one in r²SCAN+rVV10, in which the Hf atom has already come out onto the surface, 3.2 Å from its site, and has 5 Cl and 1 O as neighbours. Some O and Cl have also changed sites. With 1 CH₃COO, 1 of the surface's own O has changed site. That state's energy includes this, on which the methods can differ much. With 1 CH₃COO, the Hf atom has moved 3.6 Å from its place in the rebuilt surface. Its own record lists a doubt.", "r²SCAN+rVV10": -0.79, "HSE06-D3(BJ)": -0.62, "rev-vdW-DF2": -0.6, "RPBE": 0.28, "ωB97M-V": -0.88}, {"member": "2", "note": "[Hf with 1 CH₃COO] + CH₃COOH → [Hf with 2 CH₃COO] + HCl. It starts from a rebuilt surface, 0.76 eV below the prepared one in r²SCAN+rVV10, in which the Hf atom has already come out onto the surface, 3.2 Å from its site, and has 5 Cl and 1 O as neighbours. Some O and Cl have also changed sites. With 1 CH₃COO, 1 of the surface's own O has changed site. That state's energy includes this, on which the methods can differ much. With 1 CH₃COO, the Hf atom has moved 3.6 Å from its place in the rebuilt surface. With 2 CH₃COO, 1 of the surface's own O has changed site. That state's energy includes this, on which the methods can differ much. With 2 CH₃COO, the Hf atom has moved 4.1 Å from its place in the rebuilt surface. Its own record lists a doubt.", "r²SCAN+rVV10": -0.61, "HSE06-D3(BJ)": -0.57, "rev-vdW-DF2": -0.6, "RPBE": -0.33, "ωB97M-V": -0.61}, {"member": "3", "note": "[Hf with 2 CH₃COO] + CH₃COOH → [Hf with 3 CH₃COO] + HCl. It starts from a rebuilt surface, 0.76 eV below the prepared one in r²SCAN+rVV10, in which the Hf atom has already come out onto the surface, 3.2 Å from its site, and has 5 Cl and 1 O as neighbours. Some O and Cl have also changed sites. With 2 CH₃COO, 1 of the surface's own O has changed site. That state's energy includes this, on which the methods can differ much. With 2 CH₃COO, the Hf atom has moved 4.1 Å from its place in the rebuilt surface. With 3 CH₃COO, 1 of the surface's own O has changed site. That state's energy includes this, on which the methods can differ much. With 3 CH₃COO, the Hf atom has moved 4.1 Å from its place in the rebuilt surface. Its own record lists a doubt.", "r²SCAN+rVV10": -0.51, "HSE06-D3(BJ)": -0.27, "rev-vdW-DF2": -0.33, "RPBE": 0.42, "ωB97M-V": -0.63}, {"member": "4", "note": "[Hf with 3 CH₃COO] + CH₃COOH → [Hf with 4 CH₃COO] + HCl. It starts from a rebuilt surface, 0.76 eV below the prepared one in r²SCAN+rVV10, in which the Hf atom has already come out onto the surface, 3.2 Å from its site, and has 5 Cl and 1 O as neighbours. Some O and Cl have also changed sites. With 3 CH₃COO, 1 of the surface's own O has changed site. That state's energy includes this, on which the methods can differ much. With 3 CH₃COO, the Hf atom has moved 4.1 Å from its place in the rebuilt surface. With 4 CH₃COO, 1 of the surface's own O has changed site. That state's energy includes this, on which the methods can differ much. With 4 CH₃COO, the Hf atom has moved 4.0 Å from its place in the rebuilt surface. Its own record lists a doubt.", "r²SCAN+rVV10": -0.21, "HSE06-D3(BJ)": -0.08, "rev-vdW-DF2": -0.05}]}, {"quantity": "the energy for the atom to leave with its ligands, in eV", "methods_and_checks": ["A model of a step in thermal atomic layer etching. Materials and reagents are varied systematically, so this pair needn't be a known or workable etch. Each value is the energy of its equation's right side less the left, so a large positive one is a very unfavourable step. What isn't in square brackets is a gas. Each gas is the one written molecule, though some would condense or form dimers, as those of Al and Ga do strongly. Plane-wave PAW DFT, with no zero-point terms. Learned potentials proposed the structures, r²SCAN+rVV10 converged them, and any other method is a single point on those. RPBE has no dispersion term, so can put a state that dispersion binds, as it does a large adsorbed molecule, far too high. This sort missed our check against the temperatures at which chlorosilanes and TiCl₄ begin to etch fluoride powders, which tests only an order. Over 17 cases, the energy of an atom's whole removal from one flat face in r²SCAN+rVV10 put 28 of 38 like pairs (74%) in the measured order, where the mark was 75% and chance gives 50%. Those cases rest on seven slabs, and no other ligand or sort of surface was tested. With two or more ligands on the atom, one search alone can miss a far lower form. "], "members": [{"member": "1", "note": "[Hf with 1 CH₃COO] → [vacancy] + HfCl₃(CH₃COO). It starts from a rebuilt surface, 0.76 eV below the prepared one in r²SCAN+rVV10, in which the Hf atom has already come out onto the surface, 3.2 Å from its site, and has 5 Cl and 1 O as neighbours. Some O and Cl have also changed sites. With 1 CH₃COO, 1 of the surface's own O has changed site. That state's energy includes this, on which the methods can differ much. With 1 CH₃COO, the Hf atom has moved 3.6 Å from its place in the rebuilt surface. Around the vacancy, 1 of the surface's own O has changed site. That state's energy includes this, on which the methods can differ much. Its own record lists a doubt.", "r²SCAN+rVV10": 3.01, "HSE06-D3(BJ)": 3.17, "rev-vdW-DF2": 2.45, "RPBE": -0.09, "ωB97M-V": 3.31}, {"member": "2", "note": "[Hf with 2 CH₃COO] → [vacancy] + HfCl₂(CH₃COO)₂. It starts from a rebuilt surface, 0.76 eV below the prepared one in r²SCAN+rVV10, in which the Hf atom has already come out onto the surface, 3.2 Å from its site, and has 5 Cl and 1 O as neighbours. Some O and Cl have also changed sites. With 2 CH₃COO, 1 of the surface's own O has changed site. That state's energy includes this, on which the methods can differ much. With 2 CH₃COO, the Hf atom has moved 4.1 Å from its place in the rebuilt surface. Around the vacancy, 1 of the surface's own O has changed site. That state's energy includes this, on which the methods can differ much. Its own record lists a doubt.", "r²SCAN+rVV10": 3.41, "HSE06-D3(BJ)": 3.64, "rev-vdW-DF2": 2.91, "ωB97M-V": 3.68}, {"member": "3", "note": "[Hf with 3 CH₃COO] → [vacancy] + HfCl(CH₃COO)₃. It starts from a rebuilt surface, 0.76 eV below the prepared one in r²SCAN+rVV10, in which the Hf atom has already come out onto the surface, 3.2 Å from its site, and has 5 Cl and 1 O as neighbours. Some O and Cl have also changed sites. With 3 CH₃COO, 1 of the surface's own O has changed site. That state's energy includes this, on which the methods can differ much. With 3 CH₃COO, the Hf atom has moved 4.1 Å from its place in the rebuilt surface. Around the vacancy, 1 of the surface's own O has changed site. That state's energy includes this, on which the methods can differ much. Its own record lists a doubt.", "r²SCAN+rVV10": 3.72, "HSE06-D3(BJ)": 3.81, "rev-vdW-DF2": 3.1, "RPBE": -0.03, "ωB97M-V": 4.09}, {"member": "4", "note": "[Hf with 4 CH₃COO] → [vacancy] + Hf(CH₃COO)₄. It starts from a rebuilt surface, 0.76 eV below the prepared one in r²SCAN+rVV10, in which the Hf atom has already come out onto the surface, 3.2 Å from its site, and has 5 Cl and 1 O as neighbours. Some O and Cl have also changed sites. With 4 CH₃COO, 1 of the surface's own O has changed site. That state's energy includes this, on which the methods can differ much. With 4 CH₃COO, the Hf atom has moved 4.0 Å from its place in the rebuilt surface. Around the vacancy, 1 of the surface's own O has changed site. That state's energy includes this, on which the methods can differ much. Its own record lists a doubt.", "r²SCAN+rVV10": 3.87, "HSE06-D3(BJ)": 3.93, "rev-vdW-DF2": 3.14, "RPBE": -0.57, "ωB97M-V": 4.33}]}, {"quantity": "the energy of the whole removal from this site, in eV", "methods_and_checks": ["A model of a step in thermal atomic layer etching. Materials and reagents are varied systematically, so this pair needn't be a known or workable etch. Each value is the energy of its equation's right side less the left, so a large positive one is a very unfavourable step. What isn't in square brackets is a gas. Each gas is the one written molecule, though some would condense or form dimers, as those of Al and Ga do strongly. Plane-wave PAW DFT, with no zero-point terms. Learned potentials proposed the structures, r²SCAN+rVV10 converged them, and any other method is a single point on those. RPBE has no dispersion term, so can put a state that dispersion binds, as it does a large adsorbed molecule, far too high. This sort missed our check against the temperatures at which chlorosilanes and TiCl₄ begin to etch fluoride powders, which tests only an order. Over 17 cases, the energy of an atom's whole removal from one flat face in r²SCAN+rVV10 put 28 of 38 like pairs (74%) in the measured order, where the mark was 75% and chance gives 50%. Those cases rest on seven slabs, and no other ligand or sort of surface was tested. With two or more ligands on the atom, one search alone can miss a far lower form. "], "members": [{"member": "1", "note": "[surface] + CH₃COOH → [vacancy] + HfCl₃(CH₃COO) + HCl. It starts from a rebuilt surface, 0.76 eV below the prepared one in r²SCAN+rVV10, in which the Hf atom has already come out onto the surface, 3.2 Å from its site, and has 5 Cl and 1 O as neighbours. Some O and Cl have also changed sites. Around the vacancy, 1 of the surface's own O has changed site. That state's energy includes this, on which the methods can differ much. Its own record lists a doubt.", "r²SCAN+rVV10": 2.22, "HSE06-D3(BJ)": 2.55, "rev-vdW-DF2": 1.85, "ωB97M-V": 2.43}, {"member": "2", "note": "[surface] + 2 CH₃COOH → [vacancy] + HfCl₂(CH₃COO)₂ + 2 HCl. It starts from a rebuilt surface, 0.76 eV below the prepared one in r²SCAN+rVV10, in which the Hf atom has already come out onto the surface, 3.2 Å from its site, and has 5 Cl and 1 O as neighbours. Some O and Cl have also changed sites. Around the vacancy, 1 of the surface's own O has changed site. That state's energy includes this, on which the methods can differ much. Its own record lists a doubt.", "r²SCAN+rVV10": 2.01, "HSE06-D3(BJ)": 2.44, "rev-vdW-DF2": 1.71, "ωB97M-V": 2.19}, {"member": "3", "note": "[surface] + 3 CH₃COOH → [vacancy] + HfCl(CH₃COO)₃ + 3 HCl. It starts from a rebuilt surface, 0.76 eV below the prepared one in r²SCAN+rVV10, in which the Hf atom has already come out onto the surface, 3.2 Å from its site, and has 5 Cl and 1 O as neighbours. Some O and Cl have also changed sites. Around the vacancy, 1 of the surface's own O has changed site. That state's energy includes this, on which the methods can differ much. Its own record lists a doubt.", "r²SCAN+rVV10": 1.81, "HSE06-D3(BJ)": 2.35, "rev-vdW-DF2": 1.56, "ωB97M-V": 1.97}, {"member": "4", "note": "[surface] + 4 CH₃COOH → [vacancy] + Hf(CH₃COO)₄ + 4 HCl. It starts from a rebuilt surface, 0.76 eV below the prepared one in r²SCAN+rVV10, in which the Hf atom has already come out onto the surface, 3.2 Å from its site, and has 5 Cl and 1 O as neighbours. Some O and Cl have also changed sites. Around the vacancy, 1 of the surface's own O has changed site. That state's energy includes this, on which the methods can differ much. Its own record lists a doubt.", "r²SCAN+rVV10": 1.75, "HSE06-D3(BJ)": 2.39, "rev-vdW-DF2": 1.55, "ωB97M-V": 1.89}]}]}